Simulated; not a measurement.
{"what": "Modifying a surface, as before an etch: H replaced by I, on Si(111), with one H on each top Si atom", "coverage": "6 exchanges in the cell, which is 5.2 per nm², or 2/3 for each (1×1) cell of the unreconstructed face", "series": "The coverage changes, through 1, 3, 6 and 9 in the cell.", "method": "Plane-wave PAW DFT in our DFT code, with a smooth cutoff centred on 570 eV, a Γ-centred 3×3 mesh, a dipole correction, and Gaussian smearing of 0.02 eV, extrapolated to zero. Slabs and gases were relaxed in r²SCAN+rVV10. RPBE, rev-vdW-DF2 and HSE06 are single points on the r²SCAN+rVV10 structures and lattice, and of those only rev-vdW-DF2 has dispersion. The cell keeps the untreated lattice, so a modified layer can be strained. Energies have no zero-point, thermal or spin–orbit terms, and none is a barrier. Each slab's energy had a search for lower electronic states, spin-polarised ones included (a lighter one in HSE06). Each gas is the lowest of a few shapes, in each functional's own lowest spin, which needn't be the measured ground state.", "starting_surface": "H₁₈Si₅₄, over 115.2 Å². The slab was cut from the bulk crystal, with 3 bilayers and an H-capped back. The lowest bilayer and its H are held.", "search": "Basin hopping with short anneals, on the learned potentials PET-MAD-XS and PET-MAD-S (1.6), which have no spin, tried 6,949 structures, with the added atoms on the surface, in its bonds and beneath it. The lowest structures on like materials, at a lower coverage (repeated at other sites) and with other added elements were also tried here, first on a learned potential. The surface's own atoms could move, but none was added or lost beyond the exchange, which fixes only the net composition. A structure didn't count if a molecule had come off (but for a hydride that hydrogen bonds hold), if two like added atoms had bonded, if one lay among the held atoms, or if it stood over 6 Å above the starting top. DFT calculated 9 of them and relaxed 6, with PET-MAD-S choosing the optimiser's steps. The lowest in this cell needn't be the real surface's form, nor one that it can reach.", "known_errors": "This kind's check against measurements passed for structures, and missed for energies and levels. In r²SCAN+rVV10, 25 bond lengths of adatoms on metals, Si and Ge were off by a mean 1.3% (0.03 Å), and the commonest site was right in all 30 layers, though for I on Ni(100) the lowest structure was a rebuilt one, and not the measured overlayer. It overbound H, O, Cl and I on metals by a mean 12% of the bond to the free atom (0.41 eV in 14 cases, against a mark of 8%), and by 28% in the four with a halogen. On those 14, rev-vdW-DF2 erred by 12% and RPBE by 5%. They take the lowest calculated coverage, which can be below the measured one. In r²SCAN+rVV10, eight changes of a work function, ionisation energy or electron affinity were off by a mean 38% (0.51 eV, against a mark of 25%), and 11 of 12 measured signs were right. The largest error was 87% (2.6 eV), for O on diamond, where the search found a rebuilt layer that the real surface needn't have. No binding energy was checked on a semiconductor. Against nine measured enthalpies of reactions among main-group gases, the bare electronic energies were off by a mean 2% (0.16 eV) in r²SCAN+rVV10, 8% in RPBE, 5% in rev-vdW-DF2 and 2% in HSE06. Against four of tungsten's fluorides, which also lack spin–orbit coupling, r²SCAN+rVV10 overbound by a mean 7% (0.9 eV). Removal energies haven't been checked against measurements, and aren't etch rates. They can jump by several eV between coverages, with how well the hole heals. Of about 1,600 whose remaining atoms another calculation also reached, a fifth were over 10% lower with the rest in its lowest known form. RPBE's removal energies can be far below the others'. In one test each on Si, TiN and HfO₂, relaxing the slabs in RPBE at its own volume raised them by 1, 5 and 19% (up to 0.65 eV), which closed under a fifth of that difference. A second search, twice as hard and from another seed, ended over 0.05 eV a cell above or below the first in 3 of 78 plain overlayers, and in 33 of 76 rebuilt layers. Those 33 differed by a median 3% of the mean reaction energy (0.04 eV), and four by over 10%. On the same structures and one k-point, VASP differed from our DFT code by a mean 0.7% in both 173 reaction energies (0.01 eV) and 100 removal energies (0.03 eV).", "lowest_structure_in_r²SCAN+rVV10": "The added atoms lie on the surface, and break none of its back bonds.", "reaction_energies_eV (negative is downhill)": [{"reaction": "H(surface) + HI(g) → I(surface) + H₂(g)", "mean_from_the_starting_surface": {"r²SCAN+rVV10": -0.85, "RPBE": -0.42, "rev-vdW-DF2": -0.84, "HSE06": -0.55}, "methods_on_its_sign": "they agree", "mean_from_3_to_6_in_the_cell": {"r²SCAN+rVV10": -0.69, "RPBE": -0.18, "rev-vdW-DF2": -0.68, "HSE06": -0.37}}, {"reaction": "H(surface) + 1/2 I₂(g) → I(surface) + 1/2 H₂(g)", "mean_from_the_starting_surface": {"r²SCAN+rVV10": -0.9, "RPBE": -0.46, "rev-vdW-DF2": -0.85, "HSE06": -0.63}, "methods_on_its_sign": "they agree"}], "taking_off_an_atom": {"about": "The energy to take one atom of the surface into the gas, alone or with ligands from within 5 Å. PET-MAD-S ranked up to 12 unlike atoms that have enough within that reach, mostly with only their own and the nearest others, and DFT relaxed what the easiest of those left behind. That had no further search, so each value is an upper bound on its reaction's energy in this cell. A lone atom was taken from a modified site. Bonds and moves are net changes, since a like atom can drop into the hole. Only these products were tried.", "from_this_surface": [{"leaves_as": "SiI(g)", "its_unpaired_electrons_in_r²SCAN+rVV10": 1, "energy_eV": {"r²SCAN+rVV10": 6.18, "RPBE": 4.57, "rev-vdW-DF2": 5.57, "HSE06": 5.89}, "methods_on_the_sign": "they agree", "bonds_cut": {"Si–Si": 3}, "its_ligands": "It had 1 of its 1 ligand already.", "atoms_tried": 6, "largest_move_of_the_rest_Å": 0.18, "doubts": ["Some of these results are doubtful; see the notes after them."], "notes_on_the_results": {"doubts": ["It has little or no gap in r²SCAN+rVV10, and the mesh was chosen for a slab with one."]}}, {"leaves_as": "SiI₂(g)", "its_unpaired_electrons_in_r²SCAN+rVV10": 0, "energy_eV": {"r²SCAN+rVV10": 6.06, "RPBE": 3.92, "rev-vdW-DF2": 5.28, "HSE06": 5.57}, "methods_on_the_sign": "they agree", "bonds_cut": {"Si–Si": 3, "Si–I": 1}, "its_ligands": "It had 1 of its 2 ligands, and took 1 from other atoms.", "atoms_tried": 5, "largest_move_of_the_rest_Å": 0.58, "doubts": ["Some of these results are doubtful; see the notes after them."], "notes_on_the_results": {"doubts": ["It has little or no gap in r²SCAN+rVV10, and the mesh was chosen for a slab with one."]}}, {"leaves_as": "SiI₄(g)", "its_unpaired_electrons_in_r²SCAN+rVV10": 0, "energy_eV": {"r²SCAN+rVV10": 6.98, "RPBE": 4.57, "rev-vdW-DF2": 6.64, "HSE06": 6.34}, "methods_on_the_sign": "they agree", "bonds_cut": {"Si–Si": 3, "Si–I": 3}, "its_ligands": "It had 1 of its 4 ligands, and took 3 from other atoms.", "atoms_tried": 3, "largest_move_of_the_rest_Å": 0.38, "doubts": ["Some of these results are doubtful; see the notes after them."], "notes_on_the_results": {"doubts": ["It has little or no gap in r²SCAN+rVV10, and the mesh was chosen for a slab with one."]}}], "from_the_starting_surface": [{"leaves_as": "SiH(g)", "its_unpaired_electrons_in_r²SCAN+rVV10": 1, "energy_eV": {"r²SCAN+rVV10": 6.97, "RPBE": 5.94, "rev-vdW-DF2": 6.39, "HSE06": 6.96}, "methods_on_the_sign": "they agree", "bonds_cut": {"Si–Si": 3}, "its_ligands": "It had 1 of its 1 ligand already.", "atoms_tried": 2, "largest_move_of_the_rest_Å": 0.11, "doubts": ["Some of these results are doubtful; see the notes after them."], "notes_on_the_results": {"doubts": ["It has little or no gap in r²SCAN+rVV10, and the mesh was chosen for a slab with one."]}}]}, "the_modified_layer": {"about": "All in r²SCAN+rVV10, as means over each group. For the surface's own atoms, two numbers are the values before and after the modification. Bonds are judged by distance. A back bond joins two of the starting surface's atoms, other than H and terminal groups, and counts as broken once it's 25% longer or another atom has gone into it. ICOHP (more negative for a stronger covalent bond, and not a bond energy) and the bond order ICOBI come from our DFT code's own, still provisional projection, and compare only between bonds of the same elements. Bader's charges are left out where their basins are in doubt. Löwdin's depend on the projection, and show only trends.", "added_atoms": [{"atoms": "6 I, bonded to 1 Si", "height_over_those_Å": 2.45, "Bader_charge_e": -0.52, "Löwdin_charge_e": -0.07, "I–Si": {"length_Å": 2.463, "ICOHP_eV": -5.36, "ICOBI": 0.95}}], "lowest_and_highest_added_atom_over_the_starting_top_Å": [0.94, 0.97], "mean_distance_to_the_nearest_like_added_atom_Å": {"I": 3.84}, "the_surface's_atoms": [{"atoms": "6 Si, bonded to 1 I of the added atoms", "rise_Å": 0.0, "Bader_charge_e": [0.67, 0.4], "change_of_Löwdin_charge_e": 0.04, "back_bonds_an_atom": {"before": 3.0, "kept": 3.0}, "kept_back_bonds": {"to": "Si", "length_Å": [2.346, 2.348], "ICOHP_eV": [-5.55, -5.51], "ICOBI": [0.938, 0.909]}}], "broken_back_bonds_in_the_cell": 0}, "levels_eV": {"about": "The edges are the highest filled and lowest empty levels on the mesh, from the vacuum over the top face. The whole slab's are often states of its untreated back. They are a thin slab's, which may be surface states, and aren't the bulk's ionisation energy or electron affinity.", "edges": {"r²SCAN+rVV10": {"before": {"whole_slab": [-4.92, -3.63]}, "after": {"whole_slab": [-5.11, -4.05]}}, "HSE06": {"before": {"whole_slab": [-5.15, -3.44]}, "after": {"whole_slab": [-5.42, -3.91]}}}, "rise_of_the_vacuum_level_over_the_held_atoms'_potential": {"r²SCAN+rVV10": 0.41, "RPBE": 0.32, "rev-vdW-DF2": 0.35, "HSE06": 0.46}}, "other_structures": {"others_that_r²SCAN+rVV10_relaxed_to_within_0.01_to_0.2_eV_a_cell": 3, "some_with_other_sites_or_bonds (which needn't be the next lowest)": [{"r²SCAN+rVV10_energy_above_this_one_eV_a_cell": 0.34, "added_atoms": "6 I bonded to 1 Si. Broken bonds of the surface's own: 9. New ones: 9."}]}, "structure": {"about": "Relaxed in r²SCAN+rVV10, in Cartesian Å, and without its 45 deepest atoms.", "cell": [[11.531, 0.0, 0.0], [-5.766, 9.986, 0.0], [0.0, 0.0, 30.0]], "added": ["I 3.62 4.57 12.99", "I 5.54 7.90 12.99", "I 1.70 1.25 12.99", "I -1.68 7.64 12.97", "I 6.00 0.98 12.97", "I 7.92 4.30 12.97"], "others": ["H 1.92 7.77 12.04", "H 0.00 4.44 12.04", "H 9.60 1.11 12.04", "Si 1.93 7.77 10.55", "Si 9.61 1.11 10.55", "Si 0.00 4.44 10.55", "Si 3.82 4.45 10.54", "Si 5.74 7.78 10.54", "Si 1.89 1.13 10.54", "Si 5.79 1.09 10.52", "Si -1.90 7.75 10.52", "Si 7.71 4.42 10.52", "Si -3.84 8.88 9.82", "Si 5.77 5.55 9.82", "Si 3.85 2.22 9.82", "Si 3.83 8.89 9.75", "Si 1.91 5.56 9.75", "Si -0.02 2.23 9.75", "Si -1.90 5.54 9.74", "Si 7.70 2.21 9.74", "Si 0.02 8.87 9.74"]}, "run_times": ["r²SCAN+rVV10 relaxation of the starting surface in our DFT code, with other functionals' single points (72 atoms): 305 s on 16 vCPUs (AMD EPYC).", "r²SCAN+rVV10 relaxations of a gas in our DFT code, with other functionals' single points, 7 runs (2 to 5 atoms): 29 to 686 s each on 8 vCPUs (AMD EPYC).", "relaxations with the treatment undone, on the learned potential PET-MAD-S (1.6): 97 s on 16 vCPUs (AMD EPYC).", "r²SCAN+rVV10 relaxations of the surfaces that products leave behind, in our DFT code, with other functionals' single points, 2 runs (70 atoms): 1,516 to 10,325 s each on 16 vCPUs (AMD EPYC).", "HSE06 single points in our DFT code, from r²SCAN+rVV10's states, 2 runs (70 to 72 atoms): 48 to 103 s each on one H200.", "a look for atoms to remove, on the learned potential PET-MAD-S (1.6), 2 runs: 21 to 32 s each on 16 vCPUs (Intel Xeon).", "basin hopping on the learned potentials PET-MAD-XS and PET-MAD-S (1.6), 2 runs (72 atoms): 538 to 955 s each on 16 vCPUs (AMD EPYC, Intel Xeon).", "r²SCAN+rVV10 relaxations of a coverage's candidates in our DFT code, with other functionals' single points (72 atoms): 1,224 s on 16 vCPUs (AMD EPYC).", "relaxations with a learned potential, and not DFT, 3 runs (72 atoms): 1 s each on one shared H100."]}